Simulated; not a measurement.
{"formula": "Cs3B3Se10", "space_group": "P-1", "property": "effective masses", "method": {"name": "r²SCAN+rVV10 without spin–orbit coupling or phonons, as the bare bands' conductivity masses, averaged over each edge's carriers at 300 K", "program": "The DFT code and BoltzTraP2 26.3.1", "known_error": "In our tests against HSE06 with spin–orbit coupling, r²SCAN's mean masses were 8% off for the electrons of 12 semiconductors and 13% off for the holes of nine, which were mostly too light."}, "notes": ["A carrier's mass is the harmonic mean over directions.", "The distance to the next band is the least at one k-point, among the states within 0.1 eV of the edge.", "Coordinates of k are in the reciprocal axes of the conventional cell.", "The remaining notes are on the crystal's structure and ground state.", "The gap in r²SCAN+rVV10 is typically 20 to 30% too narrow, by our tests."], "values": {"electron_mass_mₑ": 2.8, "electron_masses_by_direction_mₑ": {"at 15° from b": 1.4, "at 22° from [10−1]": 4.2, "at 12° from [1−11]": 9.1}, "electron_density_of_states_mass_mₑ": 3.5, "effective_density_of_conduction_states_at_300_K_per_cm3": 1.7e+20, "conduction_bottom_at": "near k = (0.08, 0.46, 0.68)", "distance_to_the_next_conduction_band_eV": 0.01, "hole_mass_mₑ": 2.4, "hole_masses_by_direction_mₑ": {"at 15° from a": 1.2, "at 21° from [1−10]": 2.3, "at 2° from the normal to the ab plane": 32}, "hole_density_of_states_mass_mₑ": 2.7, "effective_density_of_valence_states_at_300_K_per_cm3": 1.1e+20, "valence_top_at": "Γ", "distance_to_the_next_valence_band_eV": 0.08}, "structure": {"cell": {"a": 7.555, "b": 8.414, "c": 15.124, "alpha": 75.14, "beta": 84.75, "gamma": 79.28}, "sites": [["Cs", "2i", 0.0442, 0.3401, 0.2167], ["Cs", "2i", 0.249, 0.8307, 0.1435], ["Cs", "2i", 0.3354, 0.8207, 0.515], ["B", "2i", 0.0945, 0.3051, 0.5911], ["B", "2i", 0.2677, 0.0455, 0.7646], ["B", "2i", 0.3886, 0.6973, 0.9071], ["Se", "2i", 0.0712, 0.0705, 0.67], ["Se", "2i", 0.1442, 0.2838, 0.4589], ["Se", "2i", 0.1539, 0.5686, 0.3796], ["Se", "2i", 0.202, 0.915, 0.894], ["Se", "2i", 0.2298, 0.535, 0.983], ["Se", "2i", 0.2846, 0.2745, 0.7817], ["Se", "2i", 0.3088, 0.3932, 0.6229], ["Se", "2i", 0.407, 0.2638, 0.0257], ["Se", "2i", 0.4613, 0.658, 0.7787], ["Se", "2i", 0.4856, 0.0649, 0.2817]], "relaxed_in": "r²SCAN+rVV10", "starting_structure": "a measured one from the Crystallography Open Database"}, "ground_state": {"method": "r²SCAN+rVV10", "program": "dft", "energy_above_hull_meV_per_atom": 0, "magnetic_order": "none"}, "run_times": {"this_property": ["r²SCAN+rVV10 single point with band energies, 6 runs (32 atoms, 18 k-points): from 14 s (bands at 1 k-point) to 2.6 min (bands at 320 k-points) on 16 vCPUs (AMD EPYC), summing to 7.5 min.", "BoltzTraP2, band interpolation and Boltzmann transport (32 atoms, 13 bands, 564 irreducible k-points): 8 s on 4 vCPUs (AMD EPYC).", "Together these used 2.0 vCPU-hours."]}}